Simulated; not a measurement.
{"formula": "HfRh4Ga3", "space_group": "P4/mmm", "property": "optical response and colour of a metal", "method": {"name": "r²SCAN", "program": "dft", "known_error": "In our tests on 21 metals, its reflectance near 633 nm missed the measured one by 4 percentage points in the median, but by 19 to 28 in copper, TiN and AuAl₂, and in an earlier test by 38 in VN."}, "notes": ["The spectrum is that of independent particles, without local fields or spin–orbit coupling. The free electrons' damping isn't calculated, but taken as 0.1 eV. The transitions between bands are smeared by 0.1 eV, and their lifetimes, which would smooth peaks and dips, are left out.", "A reflectance is a flat surface's at normal incidence, and the colour is that of its mirror reflection in daylight. They and ε are means over polarisations. The film is free-standing and has that mean ε, and the sunlight is AM1.5G. The sphere is far smaller than the wavelength, and a value for a range is a mean over photon energy. The dip is the lowest clear local minimum from 390 to 750 nm, and its place is only rough.", "The lowest plasmon is taken as the first energy at which ε₁ rises through zero with an ε₂ under 2, or under 5 if that zero is sharp. The strongest peak of energy loss can lie far higher. Over 8 eV ε₁ often grazes zero, so the plasmon can be many eV wide, and another zero could have counted. Its energy hasn't been tested against measurement."], "structure": {"cell": {"a": 4.189, "c": 6.569}, "sites": [["Hf", "1a", 0, 0, 0], ["Rh", "4i", 0, 0.5, 0.2644], ["Ga", "1b", 0, 0, 0.5], ["Ga", "1c", 0.5, 0.5, 0], ["Ga", "1d", 0.5, 0.5, 0.5]], "relaxed_in": "r²SCAN", "starting_structure": "a calculated one from the Alexandria database"}, "values": {"unscreened_plasma_energy_of_free_electrons_eV": 4.23, "least_unscreened_plasma_energy_over_polarisations_eV": 3.36, "polarisation_of_plasmon_and_onset": "along c", "lowest_plasmon_eV": 18.87, "interband_onset_eV": null, "reflectance_percent": {"450 nm": 51, "550 nm": 47, "633 nm": 45, "650 nm": 46}, "permittivity_at_633_nm": {"ε1": 9.3, "ε2": 16}, "dip_in_reflectance": {"wavelength_nm": 730, "reflectance_percent": 44}, "interband_ε2": {"0.5 eV": 48, "0.75 eV": 19, "1 eV": 18, "1.25 eV": 16, "1.5 eV": 14, "2 eV": 16, "3 eV": 18, "5 eV": 11}, "colour_CIELAB": {"L*": 74, "a*": 0, "b*": -4, "C*": 4}, "sunlight_absorbed_by_an_opaque_piece_percent": 49, "daylight_through_a_10_nm_film_percent": 25, "width_of_hyperbolic_range_eV": 0.0, "absorption_of_a_small_sphere_in_water_um2_per_um3": {"400 to 700 nm": 11, "700 to 1350 nm": 5.7}, "mean_interband_ε2_from_800_to_2500_nm": 21}, "ground_state": {"method": "r²SCAN", "program": "dft", "energy_above_hull_meV_per_atom": 2, "magnetic_order": "none"}, "notes_on_the_results": {"notes": ["The free electrons' plasma energy is 4.23 eV (3.4 across c and 5.6 along c). The plasmon is given for light polarised along c, where the crystal conducts best. That polarisation's ε₁ first rises through zero at 1.64 eV, but with an ε₂ of 12 that is too damped to count as a plasmon. The lowest zero that is sharp, or has little loss, is the plasmon at 18.87 eV.", "Up to 8 eV, the mean ε₂ of the transitions between bands has local peaks of 48 at 0.5 eV and 21 at 2.6 eV. For light polarised along c, the ε₂ of the transitions between bands is already over 1 at 0.3 eV, the lowest energy that is looked at, so no onset is given. A clear window, in which it stays under 1 just above the plasmon, is looked for only where the plasmon lies under 5 eV.", "At 633 nm, depending on the polarisation, it reflects 44% across c and 48% along c, a contrast of 3 points by the unrounded values.", "The absorption of a small sphere of it in water has no strong, clear peak between 0.5 and 5 eV, but rises to 38 μm² per μm³ by 5 eV. The sphere's plasmon needs ε₁ near −3.5 and a small ε₂.", "From 0.77 eV to 1.63 eV, ε₁ is negative for one polarisation and positive for another, and that is the widest of several such stretches. But to count as hyperbolic it has to be larger in size than ε₂ in both, and no such range is 0.05 eV wide. Within that stretch it comes nearest at 1.00 eV, where ε is 13 + 16i across c and −23 + 26i along c."]}, "run_times": {"this_property": ["r²SCAN single point with independent-particle optics (8 atoms, 512 k-points, 129 bands, k·p interpolation between the k-points): 86 s on 4 vCPUs (AMD EPYC)."]}}